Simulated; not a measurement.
{"formula": "Cs2KPuBr6", "space_group": "Fm-3m", "property": "magnetic ordering temperature, exchange couplings and magnons", "method": {"name": "r²SCAN+U (U = 1 eV on Pu) fit to collinear orders' energies, with a classical Monte Carlo", "program": "The DFT code and UppASD 6.0.2", "known_error": "Our tests had too few crystals with such spins to give its error."}, "notes": ["These values belong to the calculated collinear order, which may well not be the real one, and another order would have others.", "The couplings are from the energies of collinear orders, with the relaxed crystal held. 8 runs were made, in cells of up to 40 atoms. The k-meshes have 6 to 18 points. The order's distortion, which is averaged out of the structure, is left out of these runs too. It lowers the calculated order, so the model can understate that order's stability and its ordering temperature.", "The remaining notes are on the crystal's structure and ground state.", "With spin–orbit coupling a gap in r²SCAN+U is usually too narrow, so it needn't be nearer the real one than the gap without.", "r²SCAN+U can choose the wrong magnetic order, or give one to a crystal that really has none."], "caution": "Some of these results are doubtful; see the notes after them.", "values": {"curie_temperature_K": null}, "structure": {"cell": {"a": 11.935}, "sites": [["Cs", "8c", 0.25, 0.25, 0.25], ["K", "4a", 0, 0, 0], ["Pu", "4b", 0.5, 0.5, 0.5], ["Br", "24e", 0.2604, 0, 0]], "relaxed_in": "r²SCAN+U (U = 1 eV on Pu)", "starting_structure": "a guess, made by putting other elements into another crystal's structure, and relaxing or resizing it with learned potentials"}, "ground_state": {"method": "r²SCAN+U", "program": "dft", "energy_above_hull_meV_per_atom": 24, "magnetic_order": "ferromagnetic", "kind_of_order_is_decided_in_this_method": false}, "notes_on_the_results": {"notes": ["The fit is too poor for any of the figures below to be given as a value. Such a misfit comes from couplings of more than two spins, from orbitals that are filled differently in different orders, or from longer couplings than could be fitted.", "They are fitted to E = −Σ J e·e over pairs of unit vectors, so a positive J favours parallel spins. There is 1 coupling, out to 8.4 Å, which takes in those of longer bonds. The fit misses the energies by 0.01 meV per spin, where those energies span 0.08 meV per spin. The spins are Pu 5.0 μB, by the orders' net moments. Spin–orbit coupling is left out, and the functional describes the f moments of Pu badly, so what follows may be far from the truth.", "No coupling reaches 0.01 meV, so its spins are as good as free, and there are no values.", "The remaining notes are on the crystal's structure and ground state.", "The ground state's moments on plutonium are the spins alone, without the orbital moments that spin–orbit coupling brings. The real moments on plutonium, and their order, may be quite different, or they may vanish.", "The magnetic order is undecided, since the lowest states are too close to rank with confidence. The spins lie 8.4 Å or more apart and hardly couple, so they would be paramagnetic at all but the lowest temperatures.", "An order of the f orbitals strains the crystal by up to 0.2%, which is averaged out in the structure that is given."]}, "run_times": {"this_property": ["r²SCAN+U single point, 4 runs (20 atoms, spin-polarised): from 56 s to 2.4 min (both of those: 18 k-points) on 4 vCPUs (Intel Xeon), summing to 5.9 min.", "r²SCAN+U single point, 4 runs (40 atoms, spin-polarised): from 64 s (9 k-points) to 1.9 min (6 k-points) on 16 vCPUs (Intel Xeon), summing to 5.8 min.", "Together these used 2.0 vCPU-hours."]}}